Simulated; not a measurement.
{"formula": "KHgICl2", "space_group": "P2_1/m", "property": "orbital make-up of the electronic states", "method": {"name": "r²SCAN+rVV10, with Löwdin's projections of the states", "program": "our DFT code", "known_error": "In our tests on 61 crystals, our DFT code and VASP agreed within 0.05 eV on a centre and 1 point on a share nine times in ten, but another choice of orbitals often changes a share by 10 to 60% of itself, and typically moves a centre by 0.1 eV, or by 0.3 for an early metal's d and 0.7 for a metal's p."}, "notes": ["Our DFT code projects the states on free atoms' orbitals, made orthogonal by Löwdin's method, and our own script averages over energy, so counts and shares are approximate.", "A shell's centre is the mean energy of the middle 80% of its filled states, over all its element's atoms, and its marks are the means around their 10% and 90% points. Its count includes its share of the bonds, so a formally empty shell has one too.", "Energies are from the valence-band top, and states are counted down to −17 eV. A shell may have gaps between its marks, so its centre is a mean and needn't be a level. Weight in a distant band can pull a mark far out, and the centre too.", "The shares of the highest filled and the lowest empty state are means over any states that are degenerate with them. Those within 0.3 eV can differ, since a flatter band nearby can outweigh that state.", "These states are calculated without spin–orbit coupling, which would split Hg 5d and I 5p.", "The remaining notes are on the crystal's structure and ground state.", "The gap of a halide in r²SCAN+rVV10 is typically 25 to 35% too narrow, by our tests.", "With spin–orbit coupling a gap in r²SCAN+rVV10 is usually too narrow, so it needn't be nearer the real one than the gap without."], "caution": "Some of these results are doubtful; see the notes after them.", "values": {"filled_shells": {"K 3p": {"electrons_per_atom": 6.0, "centre_eV": -11.98, "lower_mark_eV": -12.1, "upper_mark_eV": -11.9}, "Hg 5d": {"electrons_per_atom": 10.0, "centre_eV": -5.46, "lower_mark_eV": -5.8, "upper_mark_eV": -4.0}, "I 5p": {"electrons_per_atom": 5.4, "centre_eV": -0.74, "lower_mark_eV": -2.8, "upper_mark_eV": -0.1}, "Cl 3p": {"electrons_per_atom": 5.7, "centre_eV": -1.57, "lower_mark_eV": -3.9, "upper_mark_eV": -0.5}}, "shares_within_0.3_eV_of_the_valence_band_top_percent": {"I 5p": 73, "Cl 3p": 21, "Hg 5d": 4, "the rest": 2}, "shares_within_0.3_eV_of_the_conduction_band_bottom_percent": {"I 5p": 22, "Cl 3p": 15, "Hg 5d": 2, "the rest": 61}, "shares_of_the_highest_filled_state_percent": {"I 5p": 82, "Cl 3p": 13, "Hg 5d": 4, "the rest": 1}, "shares_of_the_lowest_empty_state_percent": {"I 5p": 21, "Cl 3p": 12, "Hg 5d": 2, "the rest": 65}}, "structure": {"cell": {"a": 7.428, "b": 5.862, "c": 7.868, "beta": 88.57}, "sites": [["K", "2e", 0.2439, 0.25, 0.1306], ["Hg", "2e", 0.1205, 0.25, 0.6475], ["I", "2e", 0.4682, 0.25, 0.7222], ["Cl", "2e", 0.8966, 0.25, 0.8992], ["Cl", "2e", 0.9237, 0.25, 0.3936]], "relaxed_in": "r²SCAN+rVV10", "starting_structure": "a calculated one from the Alexandria database"}, "ground_state": {"method": "r²SCAN+rVV10", "program": "our DFT code", "energy_above_hull_meV_per_atom": 58, "magnetic_order": "none"}, "notes_on_the_results": {"notes": ["The highest energy at which K 3p holds most of the states is −11.82 eV, and the next band begins 0.45 eV above that.", "The rest of the states lies in shells that aren't named, such as most elements' outer s, or in no orbital, as between the atoms. At the conduction-band bottom it is so large that the named shells are a poor description. Most metals' empty p shells aren't projected on, so their neighbours' counts and shares take in part of that weight."]}, "run_times": {"this_property": ["Our DFT code, r²SCAN+rVV10 single point with density of states (10 atoms, 80 k-points, 560-point k-mesh for the density of states): 34 s on 16 vCPUs (Intel Xeon)."]}}